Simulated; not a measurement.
{"formula": "Ca2Ag4Al5", "space_group": "Immm", "property": "electric field gradients and quadrupole couplings", "method": {"name": "r²SCAN", "program": "dft", "known_error": "In our tests on 74 crystals, 83 quadrupole couplings of various elements lay typically 10% from the measured ones, and within 25% four times in five, though small ones can be far off."}, "notes": ["The gradients are for atoms at rest. Vzz is the tensor's principal value of largest size. A coupling is the size of eQVzz/h, for the isotope's tabulated quadrupole moment Q (Stone, IAEA, INDC(NDS)-0833, 2021). A site's number counts its element's sites in the structure's order."], "caution": "Some of these results are doubtful; see the notes after them.", "structure": {"cell": {"a": 5.39, "b": 8.853, "c": 9.346}, "sites": [["Ca", "4g", 0, 0.2371, 0], ["Ag", "8l", 0, 0.2499, 0.3318], ["Al", "2b", 0, 0.5, 0.5], ["Al", "8m", 0.2511, 0, 0.2666]], "relaxed_in": "r²SCAN", "starting_structure": "a calculated one from the Alexandria database"}, "values": {"sites": {"Ca": {"Vzz_1e21_V_per_m2": 1.82, "asymmetry": 0.03, "isotope": "43Ca", "quadrupole_coupling_size_MHz": 1.79, "highest_NQR_line_MHz": 0.384}, "Ag": {"Vzz_1e21_V_per_m2": -5.8, "asymmetry": 0.42}, "Al1": {"Vzz_1e21_V_per_m2": 1.11, "asymmetry": 0.83, "Vzz_axis": "along a", "isotope": "27Al", "quadrupole_coupling_size_MHz": 3.94, "highest_NQR_line_MHz": 1.07}, "Al2": {"Vzz_1e21_V_per_m2": 2.08, "asymmetry": 0.44, "Vzz_axis": "at 74° to its shortest bond (to Ag)", "isotope": "27Al", "quadrupole_coupling_size_MHz": 7.37, "highest_NQR_line_MHz": 2.13}}}, "ground_state": {"method": "r²SCAN", "program": "dft", "energy_above_hull_meV_per_atom": 61, "magnetic_order": "none"}, "notes_on_the_results": {"notes": ["By Löwdin's projections, Al1's p orbital along the axis of Vzz holds 0.86 electrons, and the two across it 0.91 each on average; Al2's p orbital along the axis of Vzz holds 0.76 electrons, and the two across it 0.90 each on average. These counts move charge from anions to cations, so they compare only between sites with like neighbours, and to about 0.03 electron. In our tests an imbalance of under 0.2 electron followed the gradient poorly.", "At Ca and Ag, a coarser mesh of k-points may change the gradient by up to a quarter, or by 0.04 × 10²¹ V/m² where it is small.", "Where the asymmetry is near 1, Vzz's sign and axis say little."]}, "run_times": {"this_property": ["r²SCAN single point with electric field gradients, 2 runs (11 atoms): 10 s (500 k-points) and 22 s (864 k-points) on 16 vCPUs (Intel Xeon).", "r²SCAN single point (11 atoms, 500 k-points): 13 s on 16 vCPUs (Intel Xeon).", "Together these used 12 vCPU-minutes."]}}